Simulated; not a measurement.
{"formula": "RbAgPbCl6", "space_group": "P312", "property": "spin–orbit splittings at the band edges", "method": {"name": "r²SCAN with spin–orbit coupling", "program": "our DFT code", "known_error": "In our tests on 11 semiconductors with no atom heavier than tellurium, r²SCAN's split-off energies were typically 5% under the measured ones (in Carrier and Wei, arXiv:cond-mat/0403409), while its gaps are usually too narrow, and its spin splittings have had only one test against measurement (Sakano et al., arXiv:1205.3005)."}, "notes": ["The bands, and so the gap, were made self-consistent with spin–orbit coupling, with no atom moved.", "Coordinates of k are in the reciprocal axes of the conventional cell.", "The remaining notes are on the crystal's structure and ground state.", "r²SCAN+rVV10 puts Cu's and Ag's filled d levels too high, so such a compound's gap is typically 1 to 2 eV too narrow, and can close."], "caution": "Some of these results are doubtful; see the notes after them.", "values": {"r²SCAN_gap_without_the_coupling_eV": 0.72, "r²SCAN_gap_with_the_coupling_eV": 0.72, "valence_top_at": "near k = (0, 0, 0.38)", "conduction_bottom_at": "Γ", "valence_spin_splitting_meV": 22, "valence_spin_splitting_coefficient_α_eV_Å": 0.13, "conduction_spin_splitting_meV": 0, "conduction_spin_splitting_coefficient_α_eV_Å": "under 0.05"}, "structure": {"cell": {"a": 6.875, "c": 6.947}, "sites": [["Rb", "1a", 0, 0, 0], ["Ag", "1d", "1/3", "2/3", 0.5], ["Pb", "1f", "2/3", "1/3", 0.5], ["Cl", "6l", 0.3791, 0.0188, 0.7138]], "relaxed_in": "r²SCAN+rVV10", "starting_structure": "a calculated one from the Alexandria database"}, "ground_state": {"method": "r²SCAN+rVV10", "program": "our DFT code", "energy_above_hull_meV_per_atom": 95, "magnetic_order": "none"}, "repeats": [{"of": "a study of the band edges with spin–orbit coupling", "report": ["VASP calculated the crystal again in r²SCAN with spin–orbit coupling, self-consistently and with no atom moved. VASP's levels were taken at the k-points of our DFT code's edges. The bands without the coupling are our DFT code's, and so is the finding of which levels have opposed spins.", "Band gap with the coupling: 0.71 eV, indirect, from a point near k = (0, 0, 0.38) to Γ. At the conduction edge's k-point the direct gap is only 42 meV wider. Here k is in the reciprocal axes of the conventional cell.", "Without the coupling, neither edge is a threefold level that lies clear of the other bands, so no split-off energy is given.", "Spins at the valence edge: the band's two branches lie 22 meV apart. The edge lies 0.113 Å⁻¹ from A, where time reversal makes them meet, and 7.6 meV higher than the band there. Near A they part by 2αk, with a linear coefficient α of 0.12 eV Å along [0 0 1] and next to nothing across it.", "Spins at the conduction edge: the band's two branches lie within 1 meV of each other. Near Γ they have no splitting that is linear in k, or one with a coefficient under 0.05 eV Å. The fit gives about 0.023, which is too small for this tool to resolve."]}], "notes_on_the_results": {"notes": ["r²SCAN's gap with the coupling, 0.72 eV, is well under HSE06's with spin–orbit coupling, 1.68, which can make the spin splittings many times too large.", "Without the coupling, neither edge is a threefold level that lies clear of the other bands, so no split-off energy is given.", "Spins at the valence edge: the band's two branches lie 22 meV apart. The edge lies 0.113 Å⁻¹ from A, where time reversal makes them meet, and 7.7 meV higher than the band there. Near A they part by 2αk, with a linear coefficient α of 0.13 eV Å along [0 0 1] and next to nothing across it. The spins keep mostly to one axis, along [0 0 1]. Their component along it makes up 100% of their squared length, with each direction of k weighted by its splitting squared. Rashba's pattern makes up 0% of the spins' squared length, with the same weights.", "Spins at the conduction edge: the band's two branches lie within 1 meV of each other. Near Γ they have no splitting that is linear in k, or one with a coefficient under 0.05 eV Å. The fit gives about 0.020, which is too small to be resolved here."]}, "run_times": {"this_property": ["Our DFT code, r²SCAN single point, 2 runs (9 atoms): 15 s (4×4×4 k-mesh) and 20 s (150 k-points) on 4 vCPUs (Intel Xeon).", "Our DFT code, r²SCAN single point with band energies, 3 runs (9 atoms, 96 k-points): from 19 s (bands at 21 k-points) to 33 s (bands at 66 k-points) on 4 vCPUs (Intel Xeon), summing to 72 s.", "Our DFT code, r²SCAN+SOC single point with band energies (9 atoms, 4×4×4 k-mesh, with a search for the band edges over many further k-points): 29 s on 16 vCPUs (Intel Xeon).", "Together these used 15 vCPU-minutes."]}}